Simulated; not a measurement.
{"formula": "Zr5Sn3", "space_group": "P6_3/mcm", "property": "a calculation that gave no result", "of": "relaxed structure and ground state", "method": {"name": "AM05", "program": "VASP 6.6.1", "in_general": "The crystal is relaxed with density functional theory in VASP, a plane-wave PAW code, using AM05, a GGA functional, with spin. DFT starts from a learned potential's guess (PET-MAD or PET-OMat) where that lies near the starting structure, and from the starting structure too where the guess goes far. A few collinear magnetic orders are tried wherever a moment survives, and the relaxation keeps the starting symmetry unless such an order lowers it. All this is at 0 K, for perfectly ordered crystals, without zero-point energy, spin–orbit coupling, a Hubbard U or long-range dispersion forces. VASP gives the energies, forces and stresses, and our own optimiser moves the atoms and the cell, with the stress corrected for the finite cutoff."}, "notes": ["Its times may leave out other runs that it had begun."], "structure": {"relaxed_in": null, "starting_structure": "a calculated one from the Materials Project", "before_relaxation": {"space_group": "P6_3/mcm", "cell": {"a": 8.524, "c": 5.798}, "sites": [["Zr", "4d", "1/3", "2/3", 0], ["Zr", "6g", 0.2493, 0, 0.25], ["Sn", "6g", 0.6092, 0, 0.25]]}}, "notes_on_the_results": {"notes": ["The electrons did not reach self-consistency."]}, "run_times": {"this_calculation": ["VASP, AM05 single point, with its SCF unconverged, 2 runs (16 atoms, 36 k-points, spin-polarised, light settings): 28 to 40 min each on 32 vCPUs.", "VASP, check of an input that wasn't run, unfinished: 1 s on 32 vCPUs (AMD EPYC).", "Together these used 36 vCPU-hours."]}}